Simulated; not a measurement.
{"series": "Na at charge 0 in amorphous films", "what_changes": "the film", "about": "These values are gathered from the members' own records, and the series may have further members that aren't given here. A pair of members is compared in the methods that have both. The methods disagree on it if two put it in opposite orders, each by more than any stated margin, and it's otherwise too close to tell if one is within that margin. Signs are counted likewise. A percentage is null where the mean size is within the margin. Agreement between methods doesn't show that they're right.", "quantities": [{"quantity": "the barrier to moving 10 Å from the lowest site, in eV", "methods_and_checks": ["Plane-wave PAW DFT, at Γ, as means over one to four periodic amorphous cells. The cells were quenched by a learned potential, or built by bond switching with an assumed chemistry and annealed by one, and then relaxed by DFT. r²SCAN found the structures. The other methods are single points at its lowest sites and its one or two highest tops, and may themselves prefer others. DD-PBE0 is PBE0 with 1/ε∞ of exact exchange. The guest is one added atom, and a charge is the whole cell's. The barriers missed their check, as singly charged ions' barriers in SiO₂ and As₂Se₃ were about a quarter too low, and most other films and charges are unchecked. Cells scatter by about 20%, and barriers over 2.8 eV are usually too high, as lower chains are missed."], "members": [{"member": "amorphous CaMgSi₂O₆", "note": "Some have doubts on their state or path.", "PBEsol": 2.02, "DD-PBE0": 2.12}, {"member": "amorphous La₂Hf₂O₇", "note": "Some have doubts on their state or path.", "r²SCAN+rVV10": 2.18, "PBEsol": 1.92, "DD-PBE0": 2.16}, {"member": "amorphous SiO₂ of low density", "note": "r²SCAN's cells give 0.14 and 0.49. Some have doubts on their state or path.", "r²SCAN": 0.32, "DD-PBE0": 0.55}, {"member": "amorphous SiO₂ of ordinary density, built by bond switching", "note": "r²SCAN's cells give 0.27 and 0.35. Some have doubts on their state or path.", "PBEsol": 0.26, "HSE06": 0.32, "DD-PBE0": 0.38}, {"member": "amorphous Si₄O₅N₂", "note": "Some have doubts on their state or path.", "r²SCAN": 1.39, "r²SCAN+rVV10": 1.4, "PBEsol": 1.34, "HSE06": 1.4, "DD-PBE0": 1.41}, {"member": "hydrogenated amorphous carbon (a-C:H) with 36% H", "note": "Some have doubts on their state or path.", "r²SCAN": 1.12, "r²SCAN+rVV10": 1.12, "PBEsol": 1.11, "HSE06": 1.17, "DD-PBE0": 1.18}, {"member": "hydrogenated amorphous silicon carbonitride (SiCN:H) with 39% H", "note": "Some have doubts on their state or path.", "r²SCAN": 0.89, "r²SCAN+rVV10": 0.87, "PBEsol": 0.8, "HSE06": 0.9, "DD-PBE0": 0.91}, {"member": "organosilicate glass (SiCOH) with CH₂ as a quarter of its bridges", "note": "r²SCAN's cells give 0.47, 0.76 and 0.65. Some have doubts on their state or path.", "r²SCAN": 0.62, "PBEsol": 0.57, "DD-PBE0": 0.59}, {"member": "organosilicate glass (SiCOH) with one methyl group to each Si", "note": "r²SCAN's cells give 0.51, 0.78 and 0.43. Some have doubts on their state or path.", "r²SCAN": 0.57, "r²SCAN+rVV10": 0.56, "DD-PBE0": 0.68}, {"member": "organosilicate glass (SiCOH) with one methyl group to three Si", "note": "r²SCAN's cells give 0.45, 0.47 and 0.50. Some have doubts on their state or path.", "r²SCAN+rVV10": 0.46, "PBEsol": 0.36, "HSE06": 0.52}, {"member": "organosilicate glass (SiCOH) with two methyl groups to three Si", "note": "r²SCAN's cells give 0.61, 0.30, 0.42 and 0.34. Some have doubts on their state or path.", "PBEsol": 0.38, "DD-PBE0": 0.44}, {"member": "porous organosilicate glass (SiCOH) with two methyl groups to three Si", "note": "r²SCAN's cells give 0.22, 0.28 and 0.22.", "r²SCAN": 0.24, "r²SCAN+rVV10": 0.26, "PBEsol": 0.23, "HSE06": 0.21, "DD-PBE0": 0.21}, {"member": "silicon-rich hydrogenated amorphous silicon nitride (SiN:H) with 13% H", "note": "Some have doubts on their state or path.", "r²SCAN": 2.27, "r²SCAN+rVV10": 2.31, "PBEsol": 2.13, "HSE06": 2.18, "DD-PBE0": 2.18}]}]}